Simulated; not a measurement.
{"formula": "Hf2Fe2CoRhAl2", "space_group": "P-4m2", "property": "electric field gradients and quadrupole couplings", "method": {"name": "r²SCAN", "program": "dft", "known_error": "In our tests on 74 crystals, 83 quadrupole couplings of various elements lay typically 10% from the measured ones, and within 25% four times in five, though small ones can be far off."}, "notes": ["The gradients are for atoms at rest. Vzz is the tensor's principal value of largest size. A coupling is the size of eQVzz/h, for the isotope's tabulated quadrupole moment Q (Stone, IAEA, INDC(NDS)-0833, 2021). A site's number counts its element's sites in the structure's order.", "Spin–orbit coupling is left out, which can move the gradients at and beside Hf. In our tests it moved some heavy elements' by next to nothing, and Bi's in Bi₂Se₃ by over half.", "The remaining notes are on the crystal's structure and ground state.", "r²SCAN puts the magnetic metals Cr, Fe and Co too low in energy beside many of their compounds, so one that has been made can seem unstable, most of all where that element is among its competing phases.", "In an intermetallic compound, boride, carbide or silicide of a transition metal, the gap in r²SCAN can be too wide as well as too narrow."], "caution": "Some of these results are doubtful; see the notes after them.", "values": {"sites": {"Hf": {"Vzz_1e21_V_per_m2": 3.09, "asymmetry": 0.91, "isotope": "177Hf", "quadrupole_coupling_size_MHz": 252, "highest_NQR_line_MHz": 49.2}, "Fe1": {"Vzz_1e21_V_per_m2": -1.11, "asymmetry": 0.0}, "Fe2": {"Vzz_1e21_V_per_m2": 1.3, "asymmetry": 0.0}, "Co": {"Vzz_1e21_V_per_m2": -0.58, "asymmetry": 0.0, "isotope": "59Co", "quadrupole_coupling_size_MHz": 5.85, "highest_NQR_line_MHz": 1.25}, "Rh": {"Vzz_1e21_V_per_m2": 1.12, "asymmetry": 0.0}, "Al": {"Vzz_1e21_V_per_m2": 0.183, "asymmetry": 0.98, "isotope": "27Al", "quadrupole_coupling_size_MHz": 0.65, "highest_NQR_line_MHz": 0.172}}}, "structure": {"cell": {"a": 4.276, "c": 6.052}, "sites": [["Hf", "2g", 0, 0.5, 0.2427], ["Fe", "1a", 0, 0, 0], ["Fe", "1c", 0.5, 0.5, 0.5], ["Co", "1b", 0.5, 0.5, 0], ["Rh", "1d", 0, 0, 0.5], ["Al", "2g", 0, 0.5, 0.7515]], "relaxed_in": "r²SCAN", "starting_structure": "a calculated one from the Open Quantum Materials Database"}, "ground_state": {"method": "r²SCAN", "program": "dft", "energy_above_hull_meV_per_atom": 81, "magnetic_order": "none"}, "notes_on_the_results": {"notes": ["By Löwdin's projections, Al's p orbital along the axis of Vzz holds 0.85 electrons, and the two across it 0.85 each on average. These counts move charge from anions to cations, so they compare only between sites with like neighbours, and to about 0.03 electron. In our tests an imbalance of under 0.2 electron followed the gradient poorly.", "Where the asymmetry is near 1, Vzz's sign and axis say little."]}, "run_times": {"this_property": ["r²SCAN single point with electric field gradients (8 atoms, 360 k-points): 21 s on 4 vCPUs (AMD EPYC).", "r²SCAN single point (8 atoms, 360 k-points): 26 s on 4 vCPUs (AMD EPYC).", "Together these used 3.1 vCPU-minutes."]}}